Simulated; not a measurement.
{"formula": "YAm2TaO6", "space_group": "P2_1/c", "property": "relaxed structure and formation energy", "method": {"name": "r²SCAN", "program": "dft", "known_error": "On compounds of Pa to Cm in our tests, with or without rVV10, it missed over 50 measured formation enthalpies by 0.07 to 0.08 eV per atom and 147 volumes by 2.2% on average."}, "notes": ["DFT took every step of the relaxation. No distortion of lower symmetry was looked for, except any that an order of spins or orbitals brings, so the crystal may be unstable against one.", "The values with spin–orbit coupling rest on a further run, with no atom moved and the spins started along c. All the others leave it out. With Pa to Cm we haven't tested the coupling's effect on the formation energy against measurement, and it can differ much between functionals and between programs.", "The hull is built from a list of measured and predicted phases of these elements, in the same method. Most of those were relaxed by a learned potential and then loosely by DFT, which in a few left the potential's cell as it was.", "In our tests the cohesive energies of 22 transition metals missed by 0.4 eV per atom on average, and a compound carries its elements' errors in proportion.", "In our tests the cohesive energies of Th to Cm missed by up to 1 eV per atom.", "The density takes Am's mass number as 243.", "A label such as O1 counts that element's sites, in the structure's order.", "Nearly all the compounds of Am from which the hull is built are copies of like elements' compounds, so a missing competing phase is likelier than usual.", "A partly filled 5f shell has several states in r²SCAN, and a calculation can end in one that is up to 0.1 eV per atom above the lowest, with another gap and another ranking of the magnetic orders. In our tests against measurement, r²SCAN bound trivalent americium too weakly, by about 0.8 eV for each Am atom, and tetravalent by 0.4. So it can make americium divalent where it really isn't.", "The moments on americium are the spins alone, without the orbital moment. In trivalent americium, the usual kind, the orbital moment cancels the spin, so americium may really have no moment.", "Americium has no stable isotope, so this crystal is radioactive.", "Its two gaps alone don't show whether spin–orbit coupling has inverted the bands.", "With spin–orbit coupling a gap in r²SCAN is usually too narrow, unless the bands are inverted, so it needn't be nearer the real one than the gap without.", "r²SCAN can choose the wrong magnetic order, or give one to a crystal that really has none."], "structure": {"cell": {"a": 5.779, "b": 5.896, "c": 10.013, "beta": 124.8}, "sites": [["Y", "2a", 0, 0, 0], ["Am", "4e", 0.266, 0.0461, 0.7503], ["Ta", "2d", 0.5, 0, 0.5], ["O", "4e", 0.1699, 0.0271, 0.2664], ["O", "4e", 0.2763, 0.6982, 0.0499], ["O", "4e", 0.3609, 0.2258, 0.0546]], "relaxed_in": "r²SCAN", "before_relaxation": {"source": "a guess, made by putting other elements into another crystal's structure, with its cell estimated from like compounds, by learned potentials and a fit to DFT's volumes", "space_group": "P2_1/c", "cell": {"a": 5.762, "b": 5.88, "c": 10.011, "beta": 124.96}, "sites": [["Y", "2a", 0, 0, 0], ["Am", "4e", 0.2626, 0.0452, 0.7495], ["Ta", "2d", 0.5, 0, 0.5], ["O", "4e", 0.171, 0.029, 0.2656], ["O", "4e", 0.2721, 0.6965, 0.0485], ["O", "4e", 0.3608, 0.2239, 0.0533]]}}, "values": {"formation_energy_eV_per_atom": -3.315, "energy_above_hull_meV_per_atom": 0, "cohesive_energy_eV_per_atom": 6.68, "band_gap_eV": 0.67, "gap_is_direct": false, "least_direct_gap_eV": 0.74, "density_g_per_cm3": 10.1, "volume_Å3_per_atom": 14.01, "magnetic_order": "antiferromagnetic", "kind_of_order_is_decided_in_this_method": true, "net_moment_μB_per_formula_unit": 0.0, "formation_energy_with_spin_orbit_eV_per_atom": -3.286, "band_gap_with_spin_orbit_eV": 0.24, "dimensions_of_bonding": 3, "is_polar": false, "nearest_neighbours_Å": {"Ta–O": 2.01, "Y–O": 2.25, "Am–O": 2.47}, "neighbours": {"Y": "6 O (2 at 2.25 and 4 at 2.26 Å) [YO₆ octahedron]", "Am": "8 O at 2.47 to 2.98 Å [2 more O at 3.39 to 3.44 Å]", "Ta": "6 O at 2.01 Å [TaO₆ octahedron]", "O1": "1 Ta at 2.01 Å, 1 Y at 2.26 Å and 2 Am at 2.47 and 2.60 Å", "O2": "1 Ta at 2.01 Å, 1 Y at 2.25 Å and 3 Am (1 at 2.50, 1 at 2.69 and 1 at 2.98 Å)", "O3": "1 Ta at 2.01 Å, 1 Y at 2.26 Å and 3 Am (1 at 2.50, 1 at 2.68 and 1 at 2.97 Å)"}, "shortest_distances_of_other_pairs_Å": {"Am–Ta": 3.37, "Y–Am": 3.38}, "lowest_mixture_of_other_formulas": [{"formula": "Am3TaO7", "space_group": "Cmcm", "share_of_atoms": 0.55, "formation_energy_eV_per_atom": -3.294, "structure_is_by_analogy": true}, {"formula": "Y2O3", "space_group": "Ia-3", "share_of_atoms": 0.25, "formation_energy_eV_per_atom": -3.871, "structure_is_from": "the Materials Project"}, {"formula": "Am3TaO6", "space_group": "P2_1/c", "share_of_atoms": 0.167, "formation_energy_eV_per_atom": -3.147, "structure_is_by_analogy": true}, {"formula": "Ta", "space_group": "P-42_1m", "share_of_atoms": 0.033, "formation_energy_eV_per_atom": -0.01, "lies_below_the_elements_reference": true, "structure_is_from": "the Materials Project"}], "energy_above_that_mixture_meV_per_atom": -11}, "notes_on_the_results": {"notes": ["Through its 6 O, Y shares faces with 2 Am, edges with 4 Am, and corners with 2 Am and 6 Ta. Through its 8 O, Am shares faces with 1 Y and 1 Ta, edges with 2 Y, 4 Am and 2 Ta, and corners with 1 Y, 6 Am and 1 Ta. Through its 6 O, Ta shares faces with 2 Am, edges with 4 Am, and corners with 6 Y and 2 Am.", "The formation energy is relative to hcp Y (ferromagnetic in r²SCAN, unlike the real metal; the moments lower that metal by about 40 meV per Y atom), distorted double hcp Am (antiferromagnetic in r²SCAN, unlike the real metal), bcc Ta and O₂ molecules.", "Another structure of this formula, one built by analogy with a form of Ba₂YTaO₆, in space group I4/m, lies 36 meV per atom above the crystal.", "The relaxed crystal is itself among the listed phases, one built by analogy with a form of Eu₂HoTaO₆.", "The band gap is indirect, from a point near k = (0.02, 0.49, −0.35) to Γ. The least direct gap lies at Γ. r²SCAN puts the filled 5f levels of americium too high and the empty ones too low, so the real gap may be much wider than r²SCAN's, as it was by 1.5 to 2 eV in our tests of three dioxides. Here k is in the reciprocal axes of the conventional cell."]}, "run_times": {"relaxation_and_ground_state": ["r²SCAN single point (20 atoms, 36 k-points, spin-polarised): 95 s on 4 vCPUs (Intel Xeon).", "r²SCAN single point, 17 runs (spin-polarised): from 11 s (20 atoms, 64 k-points, light settings) to 93 s (20 atoms, 150 k-points) on 16 vCPUs, summing to 15 min.", "r²SCAN relaxation (20 atoms, 72 k-points, spin-polarised, 7 steps): 4.0 min on 16 vCPUs (Intel Xeon).", "r²SCAN single point with band energies, 3 runs (20 atoms, spin-polarised): from 74 s (48 k-points, bands at 14 k-points) to 1.8 min (150 k-points, bands at 20 k-points) on 16 vCPUs, summing to 4.3 min.", "r²SCAN+SOC single point with band energies, 2 runs (20 atoms, 48 k-points): 2.3 min (bands at 14 k-points) and 14 min (with a search for the band edges over many further k-points) on 16 vCPUs (AMD EPYC).", "Together these used 10 vCPU-hours."]}}